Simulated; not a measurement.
{"formula": "CeFe4P12", "space_group": "Im-3", "property": "the gap in a hybrid whose share of exact exchange follows the crystal's screening", "method": {"name": "a dielectric-dependent hybrid, starting from the crystal as relaxed in r²SCAN", "program": "dft", "run_in": "DD-r²SCANH with spin–orbit coupling", "in_general": "DD-r²SCANH is r²SCAN with a share 1/ε∞ of exact exchange at every range. Elements beyond Ni bring spin–orbit coupling, except beside some lanthanides. Zero-point motion, narrowing wide gaps by up to 1 eV, is omitted. Allowing for both, over 39 solids (Riemelmoser et al., 2026, Nat. Commun. 17, 8323) its mean error was 0.1 eV for gaps under 4.5 eV and 0.4 above. HSE06 rivals it only below 2 eV. The DFT code gives the permittivity and the levels, and our own scripts find the band edges among them.", "caveats": ["If this gap lies between the filled and the empty d levels of Fe, a hybrid may overstate it, since in pyrite HSE06 sets such levels over 1 eV farther apart than GW does (Zhang and Jiang, 2021, Front. Chem. 9, 747972).", "This hybrid has no fitted number, but its authors chose r²SCAN as its base by agreement with measured band gaps, and this crystal may have been among those compared."]}, "notes": ["The DFT code calculated the crystal as relaxed in r²SCAN, with no atom moved, in the dielectric-dependent hybrid DD-r²SCANH, which here is r²SCAN with 4.4% exact exchange at every range.", "That share is the inverse of the electronic permittivity, which by perturbation theory in r²SCAN is 22.6.", "If this gap lies between the filled and the empty d levels of Fe, a hybrid may overstate it, since in pyrite HSE06 sets such levels over 1 eV farther apart than GW does (Zhang and Jiang, 2021, Front. Chem. 9, 747972)."], "caution": "Some of these results are doubtful; see the notes after them.", "structure": {"cell": {"a": 7.761}, "sites": [["Ce", "2a", 0, 0, 0], ["Fe", "8c", 0.25, 0.25, 0.25], ["P", "24g", 0, 0.151, 0.3513]], "relaxed_in": "r²SCAN", "starting_structure": "a calculated one from the Materials Project"}, "values": {"band_gap_by_DD-r²SCANH_in_eV": 0.73, "excess_of_the_least_direct_gap_over_the_band_gap_by_DD-r²SCANH_in_eV": 0.02, "electronic_permittivity_by_r²SCAN": 22.56}, "notes_on_the_results": {"notes": ["Band gap in DD-r²SCANH, with spin–orbit coupling: 0.73 eV, indirect, from Γ to a point near k = (0.44, 0, 0.27). The least direct gap is 0.75 eV, at Γ. Without the coupling the band gap is 0.79 eV. Here k is in the reciprocal axes of the conventional cell.", "This crystal may have f levels at a band edge. None of the solids behind this hybrid's stated error does, so its error here may be larger."]}, "run_times": {"this_calculation": ["r²SCAN DFPT permittivity and Born charges with their ground state (17 atoms, 6×6×6 k-mesh, 8×8×8 k-mesh for the field's response in a reduced basis): 3.1 min on 16 vCPUs (Intel Xeon).", "r²SCAN-based global hybrid single point (17 atoms, 4×4×4 k-mesh): 16 s on 16 vCPUs (AMD EPYC).", "r²SCAN-based global hybrid single point with band energies (17 atoms, 4×4×4 k-mesh, bands at 1 k-point): 24 s on 16 vCPUs (AMD EPYC).", "r²SCAN+SOC single point with band energies (17 atoms, 4×4×4 k-mesh, with a search for the band edges over many further k-points): 80 s on 16 vCPUs (AMD EPYC).", "r²SCAN-based global hybrid+SOC single point (17 atoms, 4×4×4 k-mesh): 2.6 min on 16 vCPUs (AMD EPYC).", "r²SCAN-based global hybrid+SOC single point with band energies (17 atoms, 4×4×4 k-mesh, bands at 2 k-points): 3.5 min on 32 vCPUs (AMD EPYC).", "Together these used 3.9 vCPU-hours."]}}